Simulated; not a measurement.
{"material": "amorphous Si₉₀O₁₀ at 2.385 g/cm³", "family": "covalent amorphous films", "design": {"base": "Si", "second": "O", "second_percent": 10, "third": null, "third_percent": 0, "fourth": null, "fourth_percent": 0, "packing": 101}, "nominal_atomic_percent": {"O": 10.0, "Si": 90.0}, "method": "One cell of this glass, which learned potentials quenched from the melt and DFT then relaxed. One cell's values scatter about the glass's. Springs hindered gas molecules from forming while it was hot, and where there is Si they also hinder any O from bonding to C or H. The density is an input. So fast a quench leaves far more dangling bonds than a real film has, and the composition may really crystallise or unmix. VASP then calculated the cells in r²SCAN+rVV10 at one k-point, without spin. A cell counts as relaxed if no force is over 0.15 eV/Å. A learned potential proposes how the ions follow a strain or a field, and directions in which it slides are pinned. That can leave one cell's modulus a fifth too high. The moduli are Voigt's averages, an upper bound. Neighbours are counted within 0.4 Å of the sum of their covalent radii but not across four-membered rings, and their means are over the atoms other than hydrogen. The mean bond length averages each kind of bond's median, and leaves out bonds to hydrogen. The formation energy is from the elements' crystals and molecules, whose runs had their own cutoff and k-meshes, with no correction. The electrons' responses are plain r²SCAN's. The spectrum is of independent electrons on a finer mesh, with the empty bands raised by HSE06's shift. The index is at 633 nm, from ε∞ in a finite field, with that spectrum's dispersion. A defect's absorption can pull a cell's index below √ε∞.", "check_against_measurements": {"summary": "Against measurements on deposited films, at their measured densities, this method's mean error, and its root-mean-square error in a change, were: Young's modulus 15% high and 31% (9 cases, and 4 with no value); index 31% high and 76% (10 cases, and 7 with no value); dielectric constant κ 4% low and 23% (13 cases, and 1 with no value). Over amorphous materials of all sorts, they were 1% high and 2% for 50 bond lengths, and 1% high and 13% for 53 coordination numbers. The index did no better than predicting no change. No formation energy or thermal conductivity was compared.", "properties": {"Young's modulus": {"bar": "missed, with an error in a change of 31%, against a bar of 22% and 143% for predicting no change", "least_change_taken_as_resolved": "37%"}, "dielectric constant κ": {"bar": "missed, with an error in a change of 23%, against a bar of 15% and 40% for predicting no change", "least_change_taken_as_resolved": "27%"}, "mean bond length": {"bar": "missed, with an error in a change of 2.7% among films, against a bar of 2% and 22% for predicting no change", "least_change_taken_as_resolved": "4%"}, "mean coordination number": {"bar": "missed, with an error in a change of 13% (15% among films), against a bar of 10% and 69% for predicting no change", "least_change_taken_as_resolved": "17%"}}, "failed": {"refractive index": "an error in a change of 76%, against a bar of 3.5% and 18% for predicting no change"}}, "atoms_in_the_cell": {"O": 10, "Si": 90}, "density_g_per_cm3": 2.385, "youngs_modulus_gpa": 115.91, "mean_coordination": 3.78, "mean_bond_length_angstrom": 2.276, "formation_energy_ev_per_atom": -0.142, "pressure_gpa": 1.457, "bulk_modulus_gpa": 76.012, "shear_modulus_gpa": 46.518, "hse06_gap_between_levels_at_gamma_ev": 0.281, "failures": ["It gave no response to a field. Its gap in r²SCAN is under 0.25 eV, which is too narrow for a finite field."], "structure_from_the_learned_potential": {"cubic_cell_side_angstrom": 12.323, "positions_angstrom": {"O": [[5.782, 9.172, 10.966], [4.639, 7.837, 1.308], [11.456, 3.633, 8.002], [10.997, 2.412, 5.712], [9.551, 11.1, 12.056], [8.018, 6.331, 1.495], [2.322, 1.471, 5.991], [10.793, 5.06, 5.879], [9.058, 3.664, 7.197], [1.391, 7.287, 8.027]], "Si": [[9.52, 1.823, 1.09], [6.244, 2.359, 10.616], [8.22, 7.799, 0.716], [10.503, 9.397, 8.395], [8.57, 0.482, 7.86], [4.143, 4.314, 8.266], [2.06, 7.082, 9.544], [7.175, 2.464, 4.832], [4.567, 5.534, 3.1], [5.431, 7.732, 8.225], [11.846, 11.11, 3.215], [8.674, 8.565, 4.09], [4.958, 3.702, 4.475], [0.253, 10.962, 1.03], [8.618, 0.668, 4.045], [8.161, 9.747, 8.267], [7.819, 2.585, 7.036], [5.22, 9.747, 9.494], [2.819, 1.154, 7.555], [9.922, 6.448, 6.189], [9.634, 4.41, 10.951], [12.276, 12.17, 9.725], [10.824, 3.629, 0.505], [4.281, 6.21, 9.557], [0.766, 3.468, 10.342], [0.721, 5.726, 10.799], [2.95, 12.165, 3.25], [9.173, 0.322, 11.59], [4.478, 1.548, 3.798], [11.212, 10.319, 6.393], [7.649, 3.222, 1.575], [10.203, 0.887, 9.512], [11.939, 1.977, 4.389], [5.723, 5.849, 11.408], [8.55, 5.213, 2.624], [3.132, 10.781, 9.854], [7.347, 4.106, 11.681], [0.564, 2.646, 0.137], [5.6, 2.029, 1.8], [0.471, 4.019, 3.61], [0.75, 0.417, 11.887], [4.008, 3.426, 0.813], [5.307, 8.642, 2.598], [9.856, 7.121, 8.473], [1.701, 11.637, 8.242], [4.355, 6.195, 0.888], [7.514, 9.36, 2.265], [5.773, 0.705, 5.514], [4.519, 7.269, 6.136], [1.771, 9.106, 10.705], [9.269, 11.682, 5.922], [7.856, 9.835, 5.906], [10.974, 3.099, 9.507], [3.938, 2.27, 11.092], [1.631, 5.344, 5.207], [8.106, 6.366, 4.632], [3.591, 11.356, 1.116], [1.131, 7.294, 6.402], [10.908, 8.92, 3.464], [6.827, 7.872, 11.163], [7.219, 11.565, 2.768], [10.853, 10.085, 12.095], [2.036, 5.805, 0.474], [2.661, 2.826, 9.187], [10.75, 6.403, 10.565], [11.511, 7.266, 1.944], [10.592, 0.769, 2.901], [10.95, 5.027, 2.404], [2.76, 8.696, 5.356], [6.635, 11.607, 8.939], [7.632, 7.612, 9.007], [1.384, 0.449, 4.978], [1.867, 3.764, 1.686], [5.877, 7.054, 4.285], [3.785, 4.962, 6.098], [1.473, 7.559, 1.837], [6.903, 0.192, 11.146], [11.412, 8.144, 5.568], [10.387, 7.863, 0.031], [5.985, 2.877, 8.384], [2.602, 6.882, 3.736], [6.1, 10.906, 4.776], [4.052, 10.145, 3.969], [3.037, 0.153, 11.495], [11.942, 9.939, 10.112], [5.849, 12.17, 0.963], [2.06, 9.516, 0.705], [1.16, 10.751, 6.159], [5.141, 0.806, 7.717], [10.583, 3.656, 6.652]]}}, "structure_relaxed_by_dft": {"cubic_cell_side_angstrom": 12.323, "positions_angstrom": {"O": [[5.785, 9.17, 10.97], [4.617, 7.864, 1.272], [11.485, 3.652, 7.997], [10.999, 2.403, 5.708], [9.573, 11.117, 12.053], [7.992, 6.32, 1.515], [2.324, 1.519, 6.03], [10.772, 5.064, 5.875], [9.089, 3.627, 7.218], [1.421, 7.297, 8.008]], "Si": [[9.535, 1.84, 1.076], [6.243, 2.385, 10.627], [8.207, 7.778, 0.729], [10.483, 9.443, 8.418], [8.592, 0.457, 7.847], [4.149, 4.316, 8.241], [2.066, 7.083, 9.525], [7.191, 2.443, 4.835], [4.547, 5.482, 3.053], [5.427, 7.709, 8.177], [11.913, 11.114, 3.222], [8.687, 8.529, 4.094], [4.95, 3.685, 4.473], [0.282, 10.923, 1.02], [8.641, 0.638, 4.023], [8.127, 9.759, 8.249], [7.83, 2.583, 7.045], [5.231, 9.707, 9.484], [2.815, 1.159, 7.581], [9.908, 6.456, 6.192], [9.653, 4.415, 10.942], [12.29, 12.142, 9.716], [10.844, 3.654, 0.495], [4.282, 6.199, 9.546], [0.777, 3.472, 10.361], [0.709, 5.743, 10.785], [2.91, 12.154, 3.253], [9.172, 0.332, 11.582], [4.468, 1.501, 3.795], [11.237, 10.364, 6.43], [7.654, 3.229, 1.582], [10.225, 0.884, 9.505], [11.942, 1.971, 4.383], [5.711, 5.843, 11.402], [8.556, 5.218, 2.645], [3.171, 10.792, 9.854], [7.362, 4.118, 11.692], [0.564, 2.611, 0.141], [5.624, 2.023, 1.833], [0.44, 4.015, 3.618], [0.75, 0.383, 11.879], [3.932, 3.332, 0.904], [5.279, 8.64, 2.594], [9.823, 7.139, 8.476], [1.726, 11.618, 8.249], [4.336, 6.233, 0.863], [7.502, 9.328, 2.291], [5.786, 0.708, 5.518], [4.48, 7.285, 6.094], [1.8, 9.095, 10.694], [9.306, 11.669, 5.899], [7.849, 9.845, 5.876], [10.997, 3.1, 9.497], [3.934, 2.297, 11.101], [1.612, 5.336, 5.197], [8.067, 6.341, 4.662], [3.578, 11.354, 1.112], [1.11, 7.299, 6.388], [10.919, 8.941, 3.475], [6.831, 7.862, 11.172], [7.232, 11.547, 2.756], [10.858, 10.081, 12.105], [2.001, 5.801, 0.483], [2.66, 2.846, 9.191], [10.745, 6.425, 10.568], [11.516, 7.286, 1.956], [10.618, 0.768, 2.871], [10.954, 5.043, 2.402], [2.724, 8.716, 5.333], [6.61, 11.678, 8.928], [7.605, 7.633, 8.999], [1.392, 0.496, 5.007], [1.809, 3.766, 1.712], [5.85, 7.033, 4.257], [3.763, 4.969, 6.08], [1.479, 7.556, 1.861], [6.89, 0.211, 11.148], [11.386, 8.173, 5.594], [10.368, 7.867, 0.038], [6.005, 2.903, 8.393], [2.637, 6.866, 3.755], [6.093, 10.916, 4.763], [4.047, 10.145, 3.967], [3.049, 0.16, 11.503], [11.959, 9.906, 10.131], [5.836, 12.172, 0.972], [2.101, 9.49, 0.69], [1.178, 10.781, 6.148], [5.137, 0.838, 7.723], [10.607, 3.654, 6.649]]}}, "run_times": ["melt and quenches on learned NEPs in LAMMPS, and an anneal on PET-MAD-S 1.6, 6 runs (100 atoms): 2,102 to 4,840 s each on 4 vCPUs (AMD EPYC, Intel Xeon).", "r²SCAN+rVV10 relaxation in VASP, 6 runs (100 atoms): 559 to 2,265 s each on 16 vCPUs (AMD EPYC, Intel Xeon).", "r²SCAN response to a field in VASP, 2 runs (100 atoms): 3,191 to 4,265 s each on 16 vCPUs (AMD EPYC).", "r²SCAN+rVV10 force constants in VASP, 2 runs (100 atoms): 1,142 to 1,665 s each on 16 vCPUs (AMD EPYC).", "r²SCAN+rVV10 elastic constants in VASP, 6 runs (100 atoms): 792 to 2,259 s each on 16 vCPUs (AMD EPYC, Intel Xeon).", "HSE06 levels in VASP, 4 runs (100 atoms): 129 to 199 s each on 16 vCPUs (AMD EPYC, Intel Xeon).", "r²SCAN optical spectrum in VASP, 4 runs (100 atoms): 609 to 1,134 s each on 16 vCPUs (AMD EPYC, Intel Xeon).", "r²SCAN response to a field in VASP, with no result, 2 runs: 53 to 156 s each on 16 vCPUs (AMD EPYC, Intel Xeon)."]}